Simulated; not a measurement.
{"formula": "Ca3Pd8Cu", "space_group": "R3m", "property": "Bader charges", "method": {"name": "r²SCAN, with Bader's analysis of the density", "program": "our DFT code", "known_error": "In our tests on over 100 crystals, our DFT code's and VASP's mean charges of an element differed by 0.01 e in the median, and by about 0.3 e at most, in perchlorates, where our DFT code's match a calculation with all the electrons."}, "notes": ["Sites are numbered by element in the order of the structure's list, and are given only where an element's atoms differ by 0.05 e or more.", "A Bader charge is not an oxidation state: in a salt it's usually smaller, and in an alloy it also counts how the atoms share the space.", "Our own script averages the atoms' charges, and gives any maximum of the density on a bond between two like atoms of a non-metal or metalloid to those atoms.", "Electrons between the atoms, as in an electride, count as an atom's unless the density has a maximum there."], "values": {"mean_charges_e": {"Ca": 1.4, "Pd": -0.54, "Cu": 0.09}, "charges_of_unlike_sites_e": {"Pd1": -0.4, "Pd2": -0.64, "Pd3": -0.55, "Pd4": -0.53}, "mean_basin_volumes_Å3": {"Ca": 13.2, "Pd": 20.1, "Cu": 16.7}}, "structure": {"cell": {"a": 5.361, "c": 26.159}, "sites": [["Ca", "3a", 0, 0, 0], ["Ca", "3a", 0, 0, 0.1301], ["Ca", "3a", 0, 0, 0.518], ["Pd", "3a", 0, 0, 0.3174], ["Pd", "3a", 0, 0, 0.8179], ["Pd", "9b", 0.1669, 0.8331, 0.4004], ["Pd", "9b", 0.1667, 0.8333, 0.9021], ["Cu", "3a", 0, 0, 0.6479]], "relaxed_in": "r²SCAN", "starting_structure": "a calculated one from the Alexandria database"}, "ground_state": {"method": "r²SCAN", "program": "our DFT code", "energy_above_hull_meV_per_atom": 65, "magnetic_order": "none"}, "run_times": {"this_property": ["Our DFT code, r²SCAN single point with Bader charges (12 atoms, 500 k-points): 1.8 min on 4 vCPUs (Intel Xeon)."]}}